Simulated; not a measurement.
{"formula": "SrCrO4", "space_group": "P2_1/c", "property": "the band gap in LAK, TASK, mTASK or HLE17, semilocal stand-ins for a hybrid", "method": {"name": "a meta-GGA made for gaps, starting from the crystal as relaxed in r²SCAN", "program": "VASP 6.6.1", "settings": {"functional": "LAK"}, "run_in": "LAK", "in_general": "Each meta-GGA is self-consistent on the ground state's structure and magnetic order, without spin–orbit coupling. Against measured gaps, our mean signed errors for s–p semiconductors and for insulators over 4.5 eV were: TASK +0.1 and −0.5 eV, mTASK +0.4 and +0.5, LAK −0.2 and −2.4, HLE17 −0.3 and −1.7, and r²SCAN −0.6 and −2.5. All were low for oxides with empty d shells, and TASK averaged −0.7 in oxides and fluorides. VASP gives the levels, and our own scripts find the band edges. Any check in GPAW calls Libxc through a wrapper of our own for LAK and HLE17, and makes some of its PAW files afresh."}, "structure": {"cell": {"a": 6.734, "b": 7.392, "c": 8.595, "beta": 126.57}, "sites": [["Sr", "4e", 0.1709, 0.1578, 0.2731], ["Cr", "4e", 0.3119, 0.6652, 0.1971], ["O", "4e", 0.1199, 0.6618, 0.6197], ["O", "4e", 0.2003, 0.5046, 0.2568], ["O", "4e", 0.33, 0.6019, 0.0238], ["O", "4e", 0.4071, 0.2202, 0.1217]], "relaxed_in": "r²SCAN", "starting_structure": "a measured one from the Crystallography Open Database"}, "values": {"band_gap_in_LAK_in_eV": 3.22, "excess_of_the_least_direct_gap_over_the_band_gap_in_LAK_in_eV": 0.03}, "notes_on_the_results": {"notes": ["Band gap in LAK, by VASP, on the structure that r²SCAN gave: 3.22 eV, indirect, from the zone-boundary point k = (0.5, 0, 0) to a point near k = (0.47, 0.22, 0). At their nearest, the two edges' k-points lie 0.19 Å⁻¹ apart. The least direct gap is 3.24 eV, at a point near k = (0.5, 0.09, 0). Here k is in the reciprocal axes of the conventional cell.", "Band gap in r²SCAN itself, by our DFT code in the ground state: 3.12 eV, indirect, from the zone-boundary point k = (0.5, 0, 0) to a point near k = (0.1, 0.17, 0.13)."]}, "run_times": {"this_calculation": ["VASP, LAK ground state and band-edge search (24 atoms, 36 k-points): 23 min on 16 vCPUs (Intel Xeon)."]}}